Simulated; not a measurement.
{"formula": "PdAu8In2", "space_group": "C2/m", "property": "Bader charges", "method": {"name": "r²SCAN, with Bader's analysis of the density", "program": "our DFT code", "known_error": "In our tests on over 100 crystals, our DFT code's and VASP's mean charges of an element differed by 0.01 e in the median, and by about 0.3 e at most, in perchlorates, where our DFT code's match a calculation with all the electrons."}, "notes": ["Sites are numbered by element in the order of the structure's list, and are given only where an element's atoms differ by 0.05 e or more.", "A Bader charge is not an oxidation state: in a salt it's usually smaller, and in an alloy it also counts how the atoms share the space.", "Our own script averages the atoms' charges, and gives any maximum of the density on a bond between two like atoms of a non-metal or metalloid to those atoms.", "Electrons between the atoms, as in an electride, count as an atom's unless the density has a maximum there.", "The values leave out spin–orbit coupling."], "structure": {"cell": {"a": 15.021, "b": 4.171, "c": 6.64, "beta": 107.86}, "sites": [["Pd", "2a", 0, 0, 0], ["Au", "4i", 0.0911, 0, 0.4491], ["Au", "4i", 0.173, 0, 0.91], ["Au", "4i", 0.3601, 0, 0.8074], ["Au", "4i", 0.4603, 0, 0.2645], ["In", "4i", 0.2799, 0, 0.3426]], "relaxed_in": "r²SCAN", "starting_structure": "a calculated one from the Alexandria database"}, "values": {"mean_charges_e": {"Pd": 0.06, "Au": -0.22, "In": 0.86}, "charges_of_unlike_sites_e": {"Au1": -0.24, "Au2": -0.26, "Au3": -0.27, "Au4": -0.12}, "mean_basin_volumes_Å3": {"Pd": 15.8, "Au": 18.9, "In": 15.7}}, "ground_state": {"method": "r²SCAN", "program": "our DFT code", "energy_above_hull_meV_per_atom": 53, "magnetic_order": "none"}, "run_times": {"this_property": ["Our DFT code, r²SCAN single point with Bader charges (11 atoms, 450 k-points): 16 s on 16 vCPUs (AMD EPYC)."]}}